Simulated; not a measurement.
{"subject": "Segregation of Ru in place of Co to the coincidence interface of Si-terminated CoSi2(111) with Si-terminated 3C-SiC(111)", "series": ["Guests in place of Co at the coincidence interface of Si-terminated CoSi2(111) with Si-terminated 3C-SiC(111), in which the guest changes", "Ru in place of Co at the interfaces of CoSi2 (fluorite), in which the other material or the faces that meet changes"], "method": "Plane-wave PAW r²SCAN, at a cutoff of 510 eV, with no spin–orbit coupling, zero-point energy or entropy. The periodic cell has 212 sites and one guest for every 1.10 nm² of the interface, 11.3 Å from its images. Its size is fixed, and its second interface, whose atoms are held, is 12.5 Å away across the CoSi2. The learned potential PET-MAD proposed forms at the interface from 30 starts. r²SCAN relaxed 4 of those forms, mostly the likeliest to be lowest. The perfect crystal, in a cell of 96 sites, was searched likewise. Throughout, the perfect crystal included, the guest replaces one Co atom. It may prefer another sort of site, which isn't compared here. A guest beside a vacancy wasn't tried, and a large one may lie lower there. Nor was it tried on the sites of the SiC or inside that, where it may lie lower. Relaxations ran to 0.015 eV/Å, looser than the program's default, on 4 k-points with a Gaussian smearing of 0.25 eV. Each energy is a single point on 25 k-points, at a smearing of 0.15 eV, with a search for lower electronic states, extrapolated to no smearing. In those the program solves a few k-points and interpolates to the rest, which isn't its default, and the search's trials take a coarser mesh. The other cells' meshes are about as dense. The other methods are such single points on r²SCAN's lowest structures, scaled to their own volume of CoSi2: PBEsol (390 eV, lengths × 0.9993) and RPBE (390 eV, lengths × 1.0144). Neighbours are an element's atoms up to 1.25 times as far as its nearest. A Bader charge is left out where the program warned that the basins are ill-defined. A segregation energy is a form's energy less that of the guest's lowest form in the perfect crystal, so a negative one means that the interface binds it. Whether the guest would dissolve or precipitate isn't tested.", "known_errors": "In our tests on 6 cases at interfaces, twice the area moved the lowest segregation energy by 0.04 eV on average (8% of the mean size, and at most 0.11 eV), and the change in the work of separation by 0.07 eV on average (8% of the mean size, and at most 0.18 eV). Harder searches on other potentials found a form over 0.05 eV lower, in the bulk or at the interface, in none of 20 random cases, and on the faces in 4 of 20. None of those tests had a compound wire or SiO2. ", "lab_check": "Too few measurements could be compared to pass or fail our segregation energies at interfaces. Against the only one, a loosely measured enthalpy at Al's interface with Al₂O₃, r²SCAN bound the guest too weakly, by 57% of the measured size.", "clean_interface": {"method": "r²SCAN", "surface_cells_of_wire_and_partner": [9, 13], "angle_between_their_shortest_lattice_vectors_deg": 13.9, "wire_strain_percent": 0, "partner_principal_strains_percent": [1.5, 1.5], "wire_thickness_A": 12.5, "partner_thickness_A": 10.2, "wire_atoms_in_a_full_layer": 27, "wire_atoms_added_at_the_interface": 0, "wires_outer_layers": [{"atoms": 27, "spacing_from_the_partners_first_layer_A": 2.81}], "pairs_across_the_interface": {"Co-C": {"shortest_A": 3.48}, "Co-Si": {"shortest_A": 2.53, "within_2.84_A": {"pairs_per_nm2": 5.4, "mean_A": 2.58}}, "Si-C": {"shortest_A": 2.94}, "Si-Si": {"shortest_A": 2.36, "within_2.66_A": {"pairs_per_nm2": 8.2, "mean_A": 2.46}}}, "a_layer_of_the_wire": "It has 3 planes, over which its values are means. The outermost plane is 2.18 Å from the partner's first layer.", "work_of_separation_J_m2": 2.98, "work_of_parting_one_layer_within_the_wire_J_m2": 3.09, "found_by": "learned potentials' searches over translations and the number of the wire's formula units, with the lowest forms relaxed in r²SCAN. The orientation and termination were chosen, and the interface was kept sharp."}, "in_the_perfect_crystal": [{"form": "in place of Co", "r²SCAN": {"site_without_the_guest": {"neighbours": "8 Si at a mean 2.30 Å", "Voronoi_volume_A3": 10.6}, "guest_to_neighbours_A": {"Si": [2.4, 2.4, 2.4, 2.4, 2.41, 2.41, 2.41, 2.41]}, "guest_Voronoi_volume_A3": 12.1, "largest_move_of_the_host_A": 0.11, "guest_Bader_charge_e": -1.62, "guest_Hirshfeld_moment_muB": 0.0}, "PBEsol": {"guest_Hirshfeld_moment_muB": 0.0}, "RPBE": {"guest_Hirshfeld_moment_muB": 0.0}}], "at_the_interface": [{"form": "in place of Co, 1.4 Å from the plane (the roomiest site)", "such_places_per_nm2": 2.72, "r²SCAN": {"site_without_the_guest": {"neighbours": "8 Si at a mean 2.37 Å", "Voronoi_volume_A3": 11.7}, "guest_to_neighbours_A": {"Si": [2.32, 2.33, 2.36, 2.46, 2.47, 2.62, 2.64, 2.64]}, "guest_Voronoi_volume_A3": 13.0, "largest_move_of_the_host_A": 0.25, "guest_Bader_charge_e": -1.37, "guest_Hirshfeld_moment_muB": 0.0, "segregation_energy_eV": -0.78}, "PBEsol": {"guest_Hirshfeld_moment_muB": 0.0}, "RPBE": {"guest_Hirshfeld_moment_muB": 0.0}}, {"form": "in place of Co, 1.4 Å from the plane", "such_places_per_nm2": 2.72, "r²SCAN": {"site_without_the_guest": {"neighbours": "7 Si at a mean 2.26 Å", "Voronoi_volume_A3": 11.5}, "guest_off_that_site_A": 0.97, "guest_to_neighbours_A": {"Si": [2.32, 2.35, 2.39, 2.48, 2.56, 2.62, 2.65], "Co": [3.06, 3.22, 3.73, 3.82]}, "guest_Voronoi_volume_A3": 14.3, "largest_move_of_the_host_A": 1.09, "guest_Hirshfeld_moment_muB": 0.0, "segregation_energy_eV": -0.77}}, {"form": "in place of Co, 1.5 Å from the plane (the tightest site)", "such_places_per_nm2": 2.72, "r²SCAN": {"site_without_the_guest": {"neighbours": "8 Si at a mean 2.33 Å", "Voronoi_volume_A3": 11.2}, "guest_to_neighbours_A": {"Si": [2.28, 2.28, 2.39, 2.41, 2.42, 2.5, 2.52, 2.54]}, "guest_Voronoi_volume_A3": 12.5, "largest_move_of_the_host_A": 0.15, "guest_Bader_charge_e": -1.62, "guest_Hirshfeld_moment_muB": 0.0, "segregation_energy_eV": -0.3}}], "lowest_form": {"segregation_energy_eV": {"r²SCAN": -0.78, "PBEsol": -0.73, "RPBE": -0.69}, "agreement": "The methods agree on the sign. In r²SCAN, PBEsol and RPBE the interface binds the guest. They span 0.09 eV, or 12% of the largest."}, "cohesion": {"method": "The cell is parted between its two materials by 13 Å of vacuum, with a dipole correction, and relaxed. The change in the work of separation is the guest's energy on the faces less that in its lowest form at the interface (Rice and Wang's measure), so a positive one strengthens it and a negative one embrittles it. This is ideal brittle parting, with no plasticity, and it matters only as far as the guest gathers there. r²SCAN relaxed 3 of the potential's forms on the faces. The two materials stay joined at the cell's second interface.", "lab_check": "This sort missed its lab check, of the sign of a guest's effect on adhesion. With the guest in the lowest form that counted on either face, r²SCAN (in some cases r²SCAN+rVV10) had the right sign in 12 of 13 cases where it lowers a measured adhesion, and in 6 of 11 where it raises one (3 of 11 before we found values on oxides' faces unsound, and stopped counting them). With the guest kept on the wire's face those were 9 of 13 and 9 of 11. Most of the measurements are loose, and a bare face can be far more reactive than a real one.", "doubts": ["Some of these results are doubtful; see the notes after them."], "with_the_guest_on_the_face_of_the_wire": {"form": "in place of Co, 0.5 Å beneath the outermost plane of the face of CoSi2, though open to the vacuum", "r²SCAN": {"site_without_the_guest": {"neighbours": "7 Si at a mean 2.29 Å"}, "guest_off_that_site_A": 0.36, "guest_to_neighbours_A": {"Si": [2.34, 2.4, 2.4, 2.47, 2.47, 2.51, 2.52]}, "largest_move_of_the_host_A": 0.36, "guest_Bader_charge_e": -1.12, "guest_Hirshfeld_moment_muB": 0.0, "change_in_work_function_eV": -0.11, "segregation_energy_eV": -0.63}, "PBEsol": {"guest_Hirshfeld_moment_muB": 0.0}, "RPBE": {"guest_Hirshfeld_moment_muB": 0.0}, "change_in_work_of_separation_eV_per_guest": {"r²SCAN": 0.15, "PBEsol": 0.22, "RPBE": 0.21}, "at_this_coverage": {"r²SCAN": {"J_m2": 0.02, "percent_of_the_clean_work": 0.7}}, "agreement": "The methods agree on the sign. In r²SCAN, PBEsol and RPBE it raises the work of separation of the interface. They span 0.07 eV, or 32% of the largest."}, "with_the_guest_on_the_face_of_the_other_material": {"form": "1.5 Å beyond the outermost plane of the face of SiC, with one Co site left empty on the other face", "r²SCAN": {"site_without_the_guest": {"neighbours": "7 Si at a mean 2.29 Å"}, "guest_to_neighbours_A": {"C": [2.27], "Si": [2.32, 2.32, 2.32]}, "largest_move_of_the_host_A": 0.18, "guest_Bader_charge_e": -0.8, "guest_Hirshfeld_moment_muB": 0.74, "change_in_work_function_eV": -0.46, "segregation_energy_eV": 0.96}, "PBEsol": {"guest_Hirshfeld_moment_muB": 0.65}, "RPBE": {"guest_Hirshfeld_moment_muB": 0.68}, "change_in_work_of_separation_eV_per_guest": {"r²SCAN": 1.74, "PBEsol": 1.78, "RPBE": 1.49}, "at_this_coverage": {"r²SCAN": {"J_m2": 0.25, "percent_of_the_clean_work": 8.5}}, "agreement": "The methods agree on the sign. In r²SCAN, PBEsol and RPBE it raises the work of this parting, which isn't the easiest. They span 0.29 eV, or 16% of the largest."}, "notes_on_the_results": {"doubts": ["In r²SCAN, PBEsol and RPBE, on the faces, the cell without the guest is magnetic, and the guest can change its moments."]}}, "structure": {"about": "The lowest form at the interface, relaxed in r²SCAN, in Å, from the guest outwards. The interface is normal to z.", "cell": [[11.276, 0.0, 0.0], [-5.638, 9.765, 0.0], [0.0, 0.0, 22.622]], "atoms": "Ru 0.00 0.00 0.00; Si -2.06 -1.02 0.34; Si 2.06 -1.05 0.20; Si 0.39 2.31 0.27; Si -1.77 1.26 -1.14; Si 0.26 -2.12 -1.23; Si 0.53 -0.99 2.36; Si 2.04 1.18 -1.18; Si 0.16 0.12 -2.63; Si -1.53 1.10 2.46; C -1.17 -0.61 3.13; Si 1.38 1.98 2.44; Co -1.69 -3.04 -0.56; C 1.87 0.22 2.99; Co -1.51 3.42 -0.22; Co -3.75 0.29 -0.23; Co 2.17 -3.18 -0.28; Co 3.86 0.08 -0.27; C -0.36 2.42 3.08; Si -2.47 -1.85 2.49; Co -1.69 1.22 -3.43; Co 2.11 3.39 -0.60; Co 0.21 -2.03 -3.49; Co 2.06 1.18 -3.45; C 0.95 -2.79 2.98; Si 0.15 -4.20 0.13; Si 3.62 -0.29 2.25; Si -3.63 -1.97 -1.21; Si -3.55 2.50 0.22; Si -3.59 0.16 -2.65; Si -1.69 -3.11 -2.79; Si -1.64 3.38 -2.64; Si 3.96 -2.05 -1.22; Si 3.99 2.34 0.12; Si 2.10 -3.13 -2.69; Si 0.25 4.52 -1.22; Si -1.70 -0.93 -4.28; C -3.30 1.61 3.01; Si 3.94 0.12 -2.68; Si -0.32 -4.10 2.43; Si -0.86 4.10 2.31; Si 2.64 -3.31 2.25; Si 2.08 -0.96 -4.26; Si 0.19 2.26 -4.28; Si 2.09 3.38 -2.81; Si -4.57 0.35 2.30; C -2.05 -3.60 3.05; Si -1.18 -0.59 4.98; C 2.70 3.20 3.04; Si 1.86 0.19 4.88; C 4.00 -2.09 2.89; C -4.24 -1.40 2.99; Co -3.58 -2.01 -3.46; Si -0.35 2.43 4.94; C 0.12 0.68 5.53; Si -3.81 3.36 2.42; Co 3.96 -2.04 -3.47; Co 0.20 4.47 -3.51; Si 0.97 -2.82 4.88; Si -3.48 4.47 -1.20; Si -5.55 1.24 -1.24; C 4.94 0.91 2.95; Si 5.76 -0.91 0.16; Si 4.05 -4.20 0.16; Si 0.22 -4.21 -4.28; Si -3.53 2.31 -4.29; C -0.75 -2.35 5.55; C -2.56 4.67 2.97; Si -1.67 1.20 -5.77; Si 0.12 -2.02 -5.78; C 2.28 -1.57 5.48; Si -3.35 1.64 4.91; Si 2.12 1.23 -5.72; Si 3.94 2.30 -4.27; C -2.94 -0.12 5.52; Co -5.42 3.41 -0.60; Si -2.06 -3.59 4.93; Si 2.70 3.18 4.92; C 3.15 1.43 5.51; C -2.09 2.93 5.51; Co -5.45 1.21 -3.51; Si 4.00 -2.09 4.81; Co 5.85 -3.04 -0.26; Si -4.25 -1.36 4.88; Co -3.52 4.47 -3.46; Si 5.73 -2.66 2.24; C 0.96 3.69 5.53; Co -1.79 -0.96 -6.64; Si 4.89 0.90 4.87; Co 2.08 -0.91 -6.58; Co 0.27 2.17 -6.64; Si -5.43 3.40 -2.82; Si -3.54 -2.08 -5.74; Si 5.84 -3.13 -2.69; Si 3.97 -4.22 -4.27; Si -2.53 4.68 4.87; Si 0.22 4.37 -5.79; Si 3.96 -2.05 -5.73; Si 5.84 -0.94 -4.27; C 1.39 -4.59 5.51; C -3.81 -3.10 5.51; C -5.54 3.90 3.03; Si 0.12 -0.01 -7.42; Si 0.12 0.69 7.40; C 5.30 -0.85 5.48; Si -6.85 2.66 2.42; C -5.10 2.15 5.51; Si -0.74 -2.33 7.43; Co 0.16 -4.22 -6.60; Co -3.47 2.38 -6.64; Si 2.28 -1.57 7.39; Si -2.94 -0.11 7.40; Si 2.04 -3.10 -7.05; Si -5.36 1.27 -5.79; C 4.42 -3.83 5.48; Co 4.00 2.34 -6.60; C 6.12 -4.40 2.95; C 0.56 -1.05 8.01; Si -3.59 4.47 -5.73; Si 4.02 0.15 -7.05; Si 3.12 1.43 7.41; C -1.64 1.17 7.94; Si -2.10 2.93 7.39; Si -1.68 -3.12 -7.43; Si -3.59 0.25 -7.42; Si -1.51 3.33 -7.42; Si 0.94 3.70 7.42; Si -5.54 3.91 4.92; C 1.38 1.97 8.05; Si 2.08 3.34 -7.43; C -2.46 -1.84 8.05; Si -7.30 4.52 -1.25; Co 3.92 -4.26 -6.60; C 3.57 -0.33 8.02; Si 1.40 -4.60 7.41; Si 7.76 -4.24 0.13; Si -3.80 -3.08 7.41; Co 5.89 -0.98 -6.59; Si 6.14 -4.35 4.87; C -0.33 -4.10 8.03; C -0.82 4.18 8.01; C 2.69 -3.32 8.02; Si 0.36 1.95 -8.90; Si 5.30 -0.85 7.39; Si 1.91 -1.17 -8.86; Si -1.98 -0.94 -8.90; Si -5.11 2.14 7.41; C -4.66 0.38 8.01; Co -7.32 4.49 -3.52; Si 4.41 -3.83 7.38; C -3.84 3.39 8.04; Si 7.90 -4.83 2.42; Si 5.83 -3.19 -7.04; Si 7.72 -4.19 -4.28; Si -5.39 3.37 -7.43; Si -3.32 2.52 -8.90; Co -0.08 -0.37 -9.82; Si 0.16 -4.31 -8.88; Co 3.75 0.06 -9.19; Si 0.55 -0.97 9.91; Si -1.65 1.18 9.79; Si 3.97 2.36 -8.88; Co 2.26 -3.36 -9.19; C -7.27 4.42 5.53; C 5.72 -2.59 8.02; Si 1.35 2.03 9.96; Si -7.31 4.47 -5.79; Si -2.41 -1.84 9.96; Co -1.09 3.31 -9.82; Co -1.71 -3.08 -9.86; Si 1.96 0.77 -10.31; Co -3.77 0.59 -9.82; Si 3.59 -0.31 9.92; Si -1.65 1.18 -10.38; Co 2.07 3.25 -9.86; C -1.14 -0.48 10.52; Si 5.82 -0.73 -8.86; C 1.88 0.29 10.48; Si 0.56 -2.49 -10.36; Si -0.32 -4.09 9.90; Si 4.25 -4.34 -8.86; Si -0.88 4.15 9.91; Si 2.66 -3.31 9.92; C -0.47 2.44 10.52; C 0.93 -2.76 10.45; C -6.86 2.67 8.02; Si -4.61 0.35 9.91; Co 7.74 -4.26 -6.62; Si 3.99 -2.08 -10.13; Si -3.80 -1.75 -10.31; C -3.33 1.56 10.52; Si -3.88 3.35 9.96; Si -7.27 4.42 7.41; Co 5.97 -2.94 -9.19; C -2.02 -3.63 10.59; C -4.17 -1.43 10.48; C 2.70 3.25 10.59; C 3.99 -2.08 10.56; C 4.93 0.92 10.45; Si -3.10 4.51 -10.31; Co -5.30 3.36 -9.86; Si 5.73 -2.62 9.92; C -2.64 4.67 10.48; Si -5.93 1.10 -10.36; C 7.91 -4.82 8.02; Si -6.86 2.66 9.90; Si 7.85 -4.28 -8.88; C -5.62 3.91 10.59; C 6.12 -4.39 10.45; Si 6.07 -4.84 -10.36; Si -7.28 4.43 -10.48; Si 7.89 -4.81 9.90"}, "run_times": ["relaxations with the learned potential PET-MAD, which propose the guest's sites, 3 runs (96 to 212 atoms): 43 to 418 s each on 16 vCPUs (AMD EPYC, Intel Xeon).", "r²SCAN relaxation, 12 runs (96 to 212 atoms): 67 to 1,968 s each on 8 vCPUs (AMD EPYC, Intel Xeon).", "r²SCAN single point, with a search for lower electronic states, in the DFT code, 2 runs (96 atoms): 477 to 829 s each on 8 vCPUs (AMD EPYC, Intel Xeon).", "PBEsol stresses of the perfect crystal, for its lattice, in the DFT code (3 atoms): 6 s on 16 vCPUs (AMD EPYC).", "PBEsol single point, with a search for lower electronic states, in the DFT code, 2 runs (96 atoms): 176 to 256 s each on 8 vCPUs (AMD EPYC, AMD EPYC 9755).", "RPBE stresses of the perfect crystal, for its lattice, in the DFT code (3 atoms): 6 s on 16 vCPUs (AMD EPYC).", "RPBE single point, with a search for lower electronic states, in the DFT code, 2 runs (96 atoms): 163 to 262 s each on 8 vCPUs (AMD EPYC, AMD EPYC 9755).", "r²SCAN single point, with a search for lower electronic states, in the DFT code, 4 runs (212 atoms): 669 to 862 s each on 16 vCPUs (AMD EPYC).", "PBEsol single point, with a search for lower electronic states, in the DFT code, 2 runs (212 atoms): 337 to 480 s each on 16 vCPUs (AMD EPYC, Intel Xeon).", "RPBE single point, with a search for lower electronic states, in the DFT code, 2 runs (212 atoms): 338 to 403 s each on 16 vCPUs (AMD EPYC).", "r²SCAN relaxation, 3 runs (212 atoms): 798 to 2,043 s each on 16 vCPUs (AMD EPYC, Intel Xeon, Intel Xeon 6975P-C).", "r²SCAN relaxation, 4 runs (212 atoms): 22 to 49 s each on one H100.", "r²SCAN single point, with a search for lower electronic states, in the DFT code, 2 runs (212 atoms): 37 to 103 s each on one H200.", "r²SCAN relaxation (212 atoms): 20 s on one H200.", "r²SCAN single point, with a search for lower electronic states, in the DFT code, 4 runs (212 atoms): 37 to 67 s each on one H100.", "PBEsol single point, with a search for lower electronic states, in the DFT code, 2 runs (212 atoms): 29 to 57 s each on one H100.", "PBEsol single point, with a search for lower electronic states, in the DFT code (212 atoms): 22 s on one H200.", "RPBE single point, with a search for lower electronic states, in the DFT code, 2 runs (212 atoms): 31 to 60 s each on one H100.", "RPBE single point, with a search for lower electronic states, in the DFT code (212 atoms): 21 s on one H200."]}